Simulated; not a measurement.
{"material": "AlN with Nd on 16.7% of the cation sites, stress-free", "wanted": "its permittivity, stiffness and piezoelectric constants", "series": ["AlN with 8 X on cation sites, in a cell of 48 formula units, stress-free: the element X changes", "AlN with n Nd on cation sites, in a cell of 48 formula units, stress-free: the number n changes"], "method": "Plane-wave PAW DFT in our DFT code, at 0 K, in a neutral periodic cell of 48 formula units, Al40Nd8N48, with a smooth cutoff centred at 570 eV (510 in HSE06). Structures were searched with the learned potential PET-MAD, and relaxed on the forces of r²SCAN+rVV10. The cations are in one fixed quasi-random arrangement. The cell's a and c are relaxed, and it keeps its hexagonal shape. The 4f shell of Nd is held in the core. Values in r²SCAN, PBEsol, LDA and HSE06 are each relaxed again in that functional, on its own lattice. Gaps are between the last filled and the first empty level on four k-points that include Γ, after a search for lower electronic states. Optical permittivities and Born charges are by perturbation theory, on k-points that our DFT code refines. The ions' harmonic response, the stiffness and the Berry phases are by finite differences on the k-point (¼, ¼, ¼), and in HSE06 on those four points.", "definitions": "Permittivities are relative and at fixed strain, stiffnesses are at fixed field, and piezoelectric constants are the proper ones. All are those of one domain, with no part from moving walls, hopping defects or a change of phase. Axis 3 is c, from a cation to the anion that it bonds along c, and the tensors are averaged about it. d33f = e33/C33 and e31f = e31 − e33·C13/C33 are a clamped film's, kt² = e33²/(e33² + ε₀·ε33·C33), and the sound speed is the longitudinal one at open circuit. The effective polar frequency is that at which one vibration with all the Born charges' strength would give the ions' part of the permittivity. The shifts are means along axis 3, for a field or a strain along it, and linearity is tested only there. Coordinations are Hoppe's effective ones.", "known_errors": ["Mean errors of r²SCAN+rVV10 against measurements at room temperature, with marks that were set beforehand: undoped wurtzites' stiffness, 5% on 15 values (mark 10%); undoped wurtzites' piezoelectric constants, 17% on 6 values (mark 20%); undoped wurtzites' static permittivity, 8% on 5 values (mark 15%); AlScN's stiffness, 5% on 14 values (mark 10%) and 8% on 6 changes with doping (mark 50%); AlScN's piezoelectric constants e, 10% on 11 values (mark 20%) and 22% on 2 changes with doping (mark 50%); AlScN's piezoelectric constants d, 13% on 7 values (mark 30%); d33 in wurtzite alloys other than AlScN, 57% on 4 values (mark 30%), which misses; their gain in d33, 37% on 6 changes with doping (mark 50%); AlN alloys' coupling, 36% on 7 values (mark 30%) and 65% on 2 changes with doping (mark 50%), which misses; AlN alloys' sound speed, 6% on 5 values (mark 7%) and 20% on 3 changes with doping (mark 50%); AlN alloys' static permittivity, 19% on 8 values (mark 20%); wurtzites' optical permittivity, 12% on 11 values (mark 10%) and 37% on 5 changes with doping (mark 50%), which misses.", "For AlN and its alloys alone, the sizes were off by these amounts: static permittivity −35 to +15% (9 values); constants e −13 to +24% (14 values); constants d −22 to +28% (9 values); coupling −4 to +94% (7 values); stiffness −16 to +14% (19 values); optical permittivity −6 to −3% (3 values).", "Most alloys' measured values are films' or resonators', and laboratories differ by up to about half, so that error may not all be the method's. Strained films, GaN's piezoelectric constants and hosts other than AlN, GaN and ZnO weren't checked against measurements.", "Against denser k-meshes, in three alloys, the semilocal permittivities, stiffnesses and e33 moved by 0.2% at most, and the shears' e by under 2%.", "In 8 polar cells VASP, along our DFT code's patterns of shifts, differed on average by 12.6% in the ions' part of ε33, 1.2% in e33 and 0.3% in C33.", "In 12 nitride alloys, the standard deviation between two or three quasi-random arrangements was 0 to 8% in e33, 1 to 12% in d33f and 0 to 5% in ε33."], "phases": {"wurtzite": {"static_permittivity_33": {"r²SCAN+rVV10": 12.0, "r²SCAN": 12.07, "PBEsol": 12.77, "LDA": 12.45, "HSE06": 11.9}, "static_permittivity_11": {"r²SCAN+rVV10": 10.15, "r²SCAN": 10.17, "PBEsol": 10.7, "LDA": 10.51, "HSE06": 9.92}, "optical_permittivity_33": {"r²SCAN+rVV10": 5.12, "r²SCAN": 5.1, "PBEsol": 5.62, "LDA": 5.53, "HSE06": 4.93}, "optical_permittivity_11": {"r²SCAN+rVV10": 5.03, "r²SCAN": 5.0, "PBEsol": 5.5, "LDA": 5.42, "HSE06": 4.83}, "e33_C_per_m2": {"r²SCAN+rVV10": 1.32, "r²SCAN": 1.27, "PBEsol": 1.47, "LDA": 1.52, "HSE06": 1.36}, "e31_C_per_m2": {"r²SCAN+rVV10": -0.62, "r²SCAN": -0.6, "PBEsol": -0.67, "LDA": -0.7, "HSE06": -0.64}, "e15_C_per_m2": {"r²SCAN+rVV10": -0.48, "r²SCAN": -0.46, "PBEsol": -0.5, "LDA": -0.52, "HSE06": -0.47}, "d33_pm_per_V": {"r²SCAN+rVV10": 6.3, "r²SCAN": 6.1, "PBEsol": 8.0, "LDA": 7.9, "HSE06": 6.7}, "d31_pm_per_V": {"r²SCAN+rVV10": -3.0, "r²SCAN": -2.9, "PBEsol": -3.7, "LDA": -3.7, "HSE06": -3.2}, "d15_pm_per_V": {"r²SCAN+rVV10": -5.7, "r²SCAN": -5.3, "PBEsol": -6.3, "LDA": -6.5, "HSE06": -5.4}, "d33f_pm_per_V": {"r²SCAN+rVV10": 4.24, "r²SCAN": 4.1, "PBEsol": 5.16, "LDA": 5.07, "HSE06": 4.46}, "e31f_C_per_m2": {"r²SCAN+rVV10": -1.08, "r²SCAN": -1.03, "PBEsol": -1.23, "LDA": -1.28, "HSE06": -1.13}, "thickness_coupling_kt2_percent": {"r²SCAN+rVV10": 5.0, "r²SCAN": 4.6, "PBEsol": 6.3, "LDA": 6.5, "HSE06": 5.4}, "C33_GPa": {"r²SCAN+rVV10": 311, "r²SCAN": 309, "PBEsol": 284, "LDA": 299, "HSE06": 305}, "C11_GPa": {"r²SCAN+rVV10": 301, "r²SCAN": 300, "PBEsol": 282, "LDA": 295, "HSE06": 301}, "C12_GPa": {"r²SCAN+rVV10": 135, "r²SCAN": 131, "PBEsol": 130, "LDA": 138, "HSE06": 133}, "C13_GPa": {"r²SCAN+rVV10": 109, "r²SCAN": 107, "PBEsol": 108, "LDA": 114, "HSE06": 110}, "C44_GPa": {"r²SCAN+rVV10": 85, "r²SCAN": 86, "PBEsol": 78, "LDA": 81, "HSE06": 86}, "sound_speed_along_c_km_per_s": {"r²SCAN+rVV10": 8.72, "r²SCAN": 8.71, "PBEsol": 8.41, "LDA": 8.54, "HSE06": 8.67}, "gap_eV": {"r²SCAN+rVV10": 3.34, "r²SCAN": 3.37, "PBEsol": 2.76, "LDA": 2.88, "HSE06": 4.09}, "lattice_constants_A": {"r²SCAN+rVV10": [3.237, 5.155], "r²SCAN": [3.242, 5.163], "PBEsol": [3.244, 5.149], "LDA": [3.218, 5.11], "HSE06": [3.241, 5.146]}, "what_explains_them_in_r²SCAN+rVV10": {"c_over_a": 1.592, "mean_u": 0.3835, "least_and_most_buckling_of_a_column_A": [0.14, 0.75], "volume_per_cation_site_A3": 23.39, "density_g_per_cm3": 4.297, "by_element": {"Al": {"coordination": 3.9, "bond_A": 1.912, "bader_charge_e": 2.49, "born_charge_11_33_e": [2.6, 2.72], "shift_against_N_pm_per_MV_per_cm": 0.27, "shift_against_N_pm_per_percent_of_strain": 0.74}, "Nd": {"coordination": 4.1, "bond_A": 2.293, "bader_charge_e": 1.85, "born_charge_11_33_e": [3.47, 3.63], "shift_against_N_pm_per_MV_per_cm": 0.43, "shift_against_N_pm_per_percent_of_strain": 2.01}, "N": {"coordination": 3.5, "bond_A": 1.924, "bader_charge_e": -2.38, "born_charge_11_33_e": [-2.75, -2.87]}}, "largest_shear_stress_that_the_held_shape_leaves_GPa": 0.9, "effective_polar_frequency_11_33_per_cm": [561, 506], "ions'_part_of_the_permittivity_33": {"linear": 6.87, "between fields of ±1 MV/cm": 6.86}, "with_the_ions_clamped": {"e33_C_per_m2": -0.6, "C33_GPa": 408}, "ions'_part_of_e33_C_per_m2": {"linear": 1.91, "between strains of ±0.5%": 1.92}}}}, "changes": {"from": "AlN, stress-free", "the wurtzite phase's static permittivity along c": {"r²SCAN+rVV10": 2.85, "r²SCAN": 2.9, "PBEsol": 2.98, "LDA": 2.92, "HSE06": 2.75, "methods_agree_on_the_sign": "yes"}, "the wurtzite phase's e33, in C/m²": {"r²SCAN+rVV10": -0.19, "r²SCAN": -0.19, "PBEsol": -0.12, "LDA": -0.12, "HSE06": -0.17, "methods_agree_on_the_sign": "yes"}, "the wurtzite phase's d33 with its plane clamped, in pm/V": {"r²SCAN+rVV10": 0.32, "r²SCAN": 0.29, "PBEsol": 0.68, "LDA": 0.64, "HSE06": 0.44, "methods_agree_on_the_sign": "yes"}, "the wurtzite phase's thickness coupling kt², in %": {"r²SCAN+rVV10": -1.8, "r²SCAN": -1.8, "PBEsol": -1.3, "LDA": -1.4, "HSE06": -1.7, "methods_agree_on_the_sign": "yes"}, "the wurtzite phase's C33, in GPa": {"r²SCAN+rVV10": -73, "r²SCAN": -75, "PBEsol": -70, "LDA": -72, "HSE06": -76, "methods_agree_on_the_sign": "yes"}}, "r²SCAN+rVV10_structure_of_the_wurtzite_phase": {"cell_A": [[9.712, 0.0, 0.0], [0.0, 11.214, 0.0], [0.0, 0.0, 10.309]], "fractional_positions": {"Al": "0.0035 0.9998 0.9979; 0.1601 0.2467 0.9960; 0.9950 0.1597 0.2431; 0.1615 0.4067 0.2416; 0.9907 0.0001 0.4991; 0.1504 0.2524 0.4928; 0.9954 0.1655 0.7475; 0.1595 0.4063 0.7544; 0.0109 0.5054 0.9931; 0.1581 0.7550 0.0053; 0.0059 0.6770 0.2468; 0.1556 0.9268 0.2452; 0.9932 0.5003 0.5099; 0.1485 0.7611 0.5032; 0.9936 0.6694 0.7503; 0.1516 0.9221 0.7566; 0.3269 0.9986 0.9990; 0.4982 0.2522 0.0076; 0.3270 0.1769 0.2416; 0.5099 0.3976 0.2451; 0.5072 0.2438 0.4886; 0.3260 0.1558 0.7534; 0.3288 0.4885 0.0167; 0.4963 0.7533 0.9975; 0.5043 0.9288 0.2556; 0.5126 0.7569 0.5177; 0.5004 0.9201 0.7529; 0.8315 0.2534 0.9876; 0.6720 0.1582 0.2573; 0.6768 0.9955 0.4996; 0.8326 0.2487 0.5094; 0.6665 0.1600 0.7381; 0.8426 0.4202 0.7515; 0.6662 0.5011 0.9996; 0.8480 0.7510 0.9937; 0.8442 0.9197 0.2570; 0.6788 0.5005 0.5165; 0.8353 0.7483 0.5113; 0.6783 0.6741 0.7548; 0.8423 0.9143 0.7448", "Nd": "0.3304 0.0079 0.4940; 0.5108 0.3928 0.7538; 0.3286 0.6724 0.2437; 0.3290 0.4891 0.4782; 0.3229 0.6737 0.7506; 0.6716 0.0045 0.9978; 0.8497 0.4101 0.2518; 0.6706 0.6778 0.2505", "N": "0.9970 0.0041 0.1842; 0.1533 0.2454 0.1811; 0.9911 0.1630 0.4355; 0.1204 0.4048 0.4219; 0.9965 0.0067 0.6856; 0.1607 0.2431 0.6866; 0.9966 0.1644 0.9338; 0.1662 0.4100 0.9411; 0.0358 0.5225 0.1739; 0.1460 0.7731 0.1837; 0.9950 0.6627 0.4385; 0.1351 0.9130 0.4265; 0.0063 0.5020 0.6970; 0.1290 0.7703 0.6840; 0.0066 0.6660 0.9337; 0.1641 0.9179 0.9439; 0.3298 0.0080 0.1996; 0.5072 0.2339 0.1905; 0.3263 0.2078 0.4219; 0.5406 0.4030 0.4368; 0.3230 0.9912 0.7150; 0.4913 0.2033 0.6659; 0.3319 0.1682 0.9431; 0.4951 0.4174 0.9701; 0.3363 0.4624 0.2044; 0.4990 0.7865 0.1713; 0.3312 0.7000 0.4814; 0.5263 0.9075 0.4378; 0.3145 0.4794 0.6940; 0.5274 0.7639 0.6978; 0.3274 0.6590 0.9850; 0.4755 0.9084 0.9321; 0.6750 0.9971 0.2196; 0.8283 0.2209 0.1711; 0.6747 0.1616 0.4435; 0.8343 0.4143 0.4756; 0.6742 0.9961 0.6963; 0.8315 0.2505 0.6943; 0.6580 0.1996 0.9175; 0.8405 0.4215 0.9454; 0.6524 0.4889 0.1783; 0.8607 0.7671 0.1771; 0.6694 0.6635 0.4728; 0.8357 0.9100 0.4458; 0.6907 0.5136 0.7008; 0.8370 0.7519 0.6945; 0.6704 0.6709 0.9479; 0.8617 0.9063 0.9261"}}, "run_times": ["one phase's search with PET-MAD, and its r²SCAN+rVV10 relaxations in our DFT code, 2 runs (96 atoms): 94 to 157 s each on 8 vCPUs (AMD EPYC).", "r²SCAN+rVV10 relaxations and responses to fields and strains, for 1 phase, in our DFT code (96 atoms): 1,093 s on 16 vCPUs (Intel Xeon 6975P-C).", "the phases relaxed again in r²SCAN, in our DFT code, with steps from PET-MAD (96 atoms): 58 s on 8 vCPUs (Intel Xeon).", "r²SCAN relaxations and responses to fields and strains, for 1 phase, in our DFT code (96 atoms): 947 s on 16 vCPUs (Intel Xeon Platinum 8124M).", "the phases relaxed again in PBEsol, in our DFT code, with steps from PET-MAD (96 atoms): 59 s on 8 vCPUs (Intel Xeon).", "PBEsol relaxations and responses to fields and strains, for 1 phase, in our DFT code (96 atoms): 588 s on 16 vCPUs (AMD EPYC 9755).", "the phases relaxed again in LDA, in our DFT code, with steps from PET-MAD (96 atoms): 39 s on 8 vCPUs (AMD EPYC).", "LDA relaxations and responses to fields and strains, for 1 phase, in our DFT code (96 atoms): 225 s on 16 vCPUs (AMD EPYC 9R45).", "HSE06 relaxations and responses to fields and strains, for 1 phase, in our DFT code (96 atoms): 135 s on one H100."]}